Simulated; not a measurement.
{"series": "W adatoms at steps of Ru", "what_changes": "the step", "about": "These values are gathered from the members' own records, and the series may have further members that aren't given here. A pair of members is compared in the methods that have both. The methods disagree on it if two put it in opposite orders, each by more than any stated margin, and it's otherwise too close to tell if one is within that margin. Signs are counted likewise. A percentage is null where the mean size is within the margin. Agreement between methods doesn't show that they're right.", "quantities": [{"quantity": "barrier for hopping along the step's foot, in eV", "methods_and_checks": ["Plane-wave PAW in the DFT code. Sites and paths were searched on a learned potential that was corrected to each member's first method, and were converged in every semilocal one, while any hybrid's values are single points. The steps lie only four to six rows apart, and wider terraces weren't tried. That, the slab's thinness and its k-mesh can each move a small value by a large part of itself. A barrier for hopping is the highest saddle on the lowest route that was found from the adatom's lowest site to a copy of it, less that site's energy. Against 5 measured barriers along steps, r²SCAN+rVV10's median error is 35% (0.27 eV), and against 10 measured Ehrlich–Schwoebel barriers it is 0.15 eV (120% of their mean size), with 0.68 eV the worst. PBEsol's are 39% and 136%, and RPBE's 30% and 98%. Always guessing the median measured value would err by 18% and 0.05 eV (44%), so both miss our marks. It was noticed afterwards that one measured descent probably counts from a trap at the step's brink. Counted so, r²SCAN+rVV10's median error falls to 0.10 eV (85%), which still misses. Real steps have kinks, at which descent can be easier."], "members": [{"member": "a B step (with a triangular microfacet) of Ru(0001)", "note": "Its own record lists a doubt, and the adatom is only metastable on the surface.", "PBEsol": 0.87, "r²SCAN+rVV10": 0.878, "RPBE": 0.774}, {"member": "an A step (with a square microfacet) of Ru(0001)", "note": "Its own record lists a doubt, and the adatom is only metastable on the surface.", "PBEsol": 1.244, "r²SCAN+rVV10": 1.224, "RPBE": 1.13}], "agreement": {"margin": 0.02, "all methods": {"on_each_member's_sign": {"agree": 2, "disagree": 0}, "on_each_pair's_order": {"agree": 1, "disagree": 0}}, "r²SCAN+rVV10 against PBEsol": {"on_each_member's_sign": {"agree": 2, "disagree": 0}, "on_each_pair's_order": {"agree": 1, "disagree": 0}, "mean_difference": -0.006, "mean_absolute_difference_as_percent_of_the_mean_size": 1.3, "mean_absolute_difference_in_changes_between_members_as_percent_of_their_mean_size": 7.5}, "RPBE against PBEsol": {"on_each_member's_sign": {"agree": 2, "disagree": 0}, "on_each_pair's_order": {"agree": 1, "disagree": 0}, "mean_difference": -0.105, "mean_absolute_difference_as_percent_of_the_mean_size": 9.9, "mean_absolute_difference_in_changes_between_members_as_percent_of_their_mean_size": 4.8}}}, {"quantity": "Ehrlich–Schwoebel barrier, by a hop, in eV", "methods_and_checks": ["Plane-wave PAW in the DFT code. Sites and paths were searched on a learned potential that was corrected to each member's first method, and were converged in every semilocal one, while any hybrid's values are single points. The steps lie only four to six rows apart, and wider terraces weren't tried. That, the slab's thinness and its k-mesh can each move a small value by a large part of itself. An Ehrlich–Schwoebel barrier is the descent's saddle less that of the terrace's hop. Against 5 measured barriers along steps, r²SCAN+rVV10's median error is 35% (0.27 eV), and against 10 measured Ehrlich–Schwoebel barriers it is 0.15 eV (120% of their mean size), with 0.68 eV the worst. PBEsol's are 39% and 136%, and RPBE's 30% and 98%. Always guessing the median measured value would err by 18% and 0.05 eV (44%), so both miss our marks. It was noticed afterwards that one measured descent probably counts from a trap at the step's brink. Counted so, r²SCAN+rVV10's median error falls to 0.10 eV (85%), which still misses. Real steps have kinks, at which descent can be easier."], "members": [{"member": "a B step (with a triangular microfacet) of Ru(0001)", "note": "Its own record lists a doubt, and the adatom is only metastable on the surface."}, {"member": "an A step (with a square microfacet) of Ru(0001)", "note": "Its own record lists a doubt, and the adatom is only metastable on the surface."}]}, {"quantity": "Ehrlich–Schwoebel barrier, by exchange, in eV", "methods_and_checks": ["Plane-wave PAW in the DFT code. Sites and paths were searched on a learned potential that was corrected to each member's first method, and were converged in every semilocal one, while any hybrid's values are single points. The steps lie only four to six rows apart, and wider terraces weren't tried. That, the slab's thinness and its k-mesh can each move a small value by a large part of itself. An Ehrlich–Schwoebel barrier is the descent's saddle less that of the terrace's hop. Against 5 measured barriers along steps, r²SCAN+rVV10's median error is 35% (0.27 eV), and against 10 measured Ehrlich–Schwoebel barriers it is 0.15 eV (120% of their mean size), with 0.68 eV the worst. PBEsol's are 39% and 136%, and RPBE's 30% and 98%. Always guessing the median measured value would err by 18% and 0.05 eV (44%), so both miss our marks. It was noticed afterwards that one measured descent probably counts from a trap at the step's brink. Counted so, r²SCAN+rVV10's median error falls to 0.10 eV (85%), which still misses. Real steps have kinks, at which descent can be easier."], "members": [{"member": "a B step (with a triangular microfacet) of Ru(0001)", "note": "Its own record lists a doubt, and the adatom is only metastable on the surface."}, {"member": "an A step (with a square microfacet) of Ru(0001)", "note": "Its own record lists a doubt, and the adatom is only metastable on the surface."}]}, {"quantity": "energy at the step's foot, from the terrace, in eV", "methods_and_checks": ["Plane-wave PAW in the DFT code. Sites and paths were searched on a learned potential that was corrected to each member's first method, and were converged in every semilocal one, while any hybrid's values are single points. The steps lie only four to six rows apart, and wider terraces weren't tried. That, the slab's thinness and its k-mesh can each move a small value by a large part of itself. It is negative where the step's foot binds the adatom more strongly than the terrace does. It wasn't checked against measurements."], "members": [{"member": "a B step (with a triangular microfacet) of Ru(0001)", "note": "Its own record lists a doubt, and the adatom is only metastable on the surface."}, {"member": "an A step (with a square microfacet) of Ru(0001)", "note": "Its own record lists a doubt, and the adatom is only metastable on the surface."}]}, {"quantity": "adsorption energy at the step's foot, in eV", "methods_and_checks": ["Plane-wave PAW in the DFT code. Sites and paths were searched on a learned potential that was corrected to each member's first method, and were converged in every semilocal one, while any hybrid's values are single points. The steps lie only four to six rows apart, and wider terraces weren't tried. That, the slab's thinness and its k-mesh can each move a small value by a large part of itself. An adsorption energy is from the clean slab and the free atom, and is negative where the atom binds. Against 26 measured adsorption energies of metal atoms, nearly all on metals, r²SCAN+rVV10's median error is 26% (0.53 eV; always guessing the measured median gives 15%), and it binds too strongly in 21. That misses our mark of 10%."], "members": [{"member": "a B step (with a triangular microfacet) of Ru(0001)", "note": "Its own record lists a doubt, and the adatom is only metastable on the surface.", "PBEsol": -8.264, "r²SCAN+rVV10": -7.376, "RPBE": -6.729}, {"member": "an A step (with a square microfacet) of Ru(0001)", "note": "Its own record lists a doubt, and the adatom is only metastable on the surface.", "PBEsol": -8.74, "r²SCAN+rVV10": -7.878, "RPBE": -7.188}], "agreement": {"margin": 0.02, "all methods": {"on_each_member's_sign": {"agree": 2, "disagree": 0}, "on_each_pair's_order": {"agree": 1, "disagree": 0}}, "r²SCAN+rVV10 against PBEsol": {"on_each_member's_sign": {"agree": 2, "disagree": 0}, "on_each_pair's_order": {"agree": 1, "disagree": 0}, "mean_difference": 0.875, "mean_absolute_difference_as_percent_of_the_mean_size": 10.3, "mean_absolute_difference_in_changes_between_members_as_percent_of_their_mean_size": 5.5}, "RPBE against PBEsol": {"on_each_member's_sign": {"agree": 2, "disagree": 0}, "on_each_pair's_order": {"agree": 1, "disagree": 0}, "mean_difference": 1.54, "mean_absolute_difference_as_percent_of_the_mean_size": 18.2, "mean_absolute_difference_in_changes_between_members_as_percent_of_their_mean_size": 3.6}}}]}